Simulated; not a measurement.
{"series": "AlN with 8 X on cation sites and 8 Ti on cation sites, in a cell of 48 formula units, as a film at -1% strain", "what_changes": "the element X", "about": "These values are gathered from the members' own records, and the series may have further members that aren't given here. A pair of members is compared in the methods that have both. The methods disagree on it if two put it in opposite orders, each by more than any stated margin, and it's otherwise too close to tell if one is within that margin. Signs are counted likewise. A percentage is null where the mean size is within the margin. Agreement between methods doesn't show that they're right.", "quantities": [{"quantity": "the wurtzite phase's gap, in eV", "methods_and_checks": ["DFT, from structures that the learned potential PET-MAD proposed. Each semilocal functional has its own relaxations, and any other method is a single point on those of r²SCAN+rVV10. A film is a bulk cell, strained from its own composition's stress-free wurtzite phase. The gap counts a defect's level. The nearest checks against measurements follow. The HSE06 gap, against AlScN, AlBN, AlYN and ZnMgO films: 12% off on 13 values (mark 10%); the changes are 39% off; 7 of 8 go the right way. This missed our marks."], "members": [{"member": "Mg", "r²SCAN+rVV10": 1.79, "r²SCAN": 1.79, "PBEsol": 1.53, "LDA": 1.51, "HSE06": 2.7}, {"member": "Ca", "r²SCAN+rVV10": 1.61, "r²SCAN": 1.61, "PBEsol": 1.36, "LDA": 1.34, "HSE06": 2.48}, {"member": "Zn", "r²SCAN+rVV10": 1.51, "r²SCAN": 1.52, "PBEsol": 1.29, "LDA": 1.26, "HSE06": 2.42}], "agreement": {"margin": 0.03, "all methods": {"on_each_member's_sign": {"agree": 3, "disagree": 0}, "on_each_pair's_order": {"agree": 3, "disagree": 0}}, "r²SCAN against r²SCAN+rVV10": {"on_each_member's_sign": {"agree": 3, "disagree": 0}, "on_each_pair's_order": {"agree": 3, "disagree": 0}, "mean_difference": 0.00333, "mean_absolute_difference_as_percent_of_the_mean_size": 0.2, "mean_absolute_difference_in_changes_between_members_as_percent_of_their_mean_size": 3.6}, "PBEsol against r²SCAN+rVV10": {"on_each_member's_sign": {"agree": 3, "disagree": 0}, "on_each_pair's_order": {"agree": 3, "disagree": 0}, "mean_difference": -0.243, "mean_absolute_difference_as_percent_of_the_mean_size": 14.9, "mean_absolute_difference_in_changes_between_members_as_percent_of_their_mean_size": 14.3}, "LDA against r²SCAN+rVV10": {"on_each_member's_sign": {"agree": 3, "disagree": 0}, "on_each_pair's_order": {"agree": 3, "disagree": 0}, "mean_difference": -0.267, "mean_absolute_difference_as_percent_of_the_mean_size": 16.3, "mean_absolute_difference_in_changes_between_members_as_percent_of_their_mean_size": 10.7}, "HSE06 against r²SCAN+rVV10": {"on_each_member's_sign": {"agree": 3, "disagree": 0}, "on_each_pair's_order": {"agree": 3, "disagree": 0}, "mean_difference": 0.897, "mean_absolute_difference_as_percent_of_the_mean_size": 54.8, "mean_absolute_difference_in_changes_between_members_as_percent_of_their_mean_size": 14.3}}}, {"quantity": "the barrier to uniform reversal by the layered hexagonal structure, in meV per formula unit", "methods_and_checks": ["DFT, from structures that the learned potential PET-MAD proposed. Each semilocal functional has its own relaxations, and any other method is a single point on those of r²SCAN+rVV10. A film is a bulk cell, strained from its own composition's stress-free wurtzite phase. A barrier is its top over the starting state, so it leaves out the larger climb from any lower structure on the way. Barriers have no measured values. The nearest checks against measurements follow, for r²SCAN+rVV10. The steepest slope of a uniform reversal's energy against its polarisation, in stress-free cells, against alloy films' coercive fields: 4.0 times as large on 9 values (mark 50%). This missed our marks. In clamped AlScN it's 6 times. Films switch by nuclei and moving walls. That slope's relative changes, against those of coercive fields: the changes are 39% off; 12 of 14 go the right way. This met our marks."], "members": [{"member": "Mg", "r²SCAN+rVV10": 327.6, "r²SCAN": 335.3, "PBEsol": 292.2, "LDA": 289.2, "HSE06": 326.7}, {"member": "Ca", "r²SCAN+rVV10": 404.0, "r²SCAN": 412.0, "PBEsol": 356.7, "LDA": 355.6, "HSE06": 405.3}, {"member": "Zn", "r²SCAN+rVV10": 401.4, "r²SCAN": 406.2, "PBEsol": 365.0, "LDA": 371.7, "HSE06": 403.7}], "agreement": {"margin": 2.0, "all methods": {"on_each_member's_sign": {"agree": 3, "disagree": 0}, "on_each_pair's_order": {"agree": 2, "disagree": 1}}, "r²SCAN against r²SCAN+rVV10": {"on_each_member's_sign": {"agree": 3, "disagree": 0}, "on_each_pair's_order": {"agree": 3, "disagree": 0}, "mean_difference": 6.83, "mean_absolute_difference_as_percent_of_the_mean_size": 1.8, "mean_absolute_difference_in_changes_between_members_as_percent_of_their_mean_size": 4.2}, "PBEsol against r²SCAN+rVV10": {"on_each_member's_sign": {"agree": 3, "disagree": 0}, "on_each_pair's_order": {"agree": 2, "disagree": 1}, "mean_difference": -39.7, "mean_absolute_difference_as_percent_of_the_mean_size": 10.5, "mean_absolute_difference_in_changes_between_members_as_percent_of_their_mean_size": 15.6}, "LDA against r²SCAN+rVV10": {"on_each_member's_sign": {"agree": 3, "disagree": 0}, "on_each_pair's_order": {"agree": 2, "disagree": 1}, "mean_difference": -38.8, "mean_absolute_difference_as_percent_of_the_mean_size": 10.3, "mean_absolute_difference_in_changes_between_members_as_percent_of_their_mean_size": 24.5}, "HSE06 against r²SCAN+rVV10": {"on_each_member's_sign": {"agree": 3, "disagree": 0}, "on_each_pair's_order": {"agree": 2, "disagree": 0, "too_close_to_tell": 1}, "mean_difference": 0.9, "mean_absolute_difference_as_percent_of_the_mean_size": 0.4, "mean_absolute_difference_in_changes_between_members_as_percent_of_their_mean_size": 4.2}}}, {"quantity": "the barrier on the lowest free path found, in meV per formula unit", "methods_and_checks": ["DFT, from structures that the learned potential PET-MAD proposed. Each semilocal functional has its own relaxations, and any other method is a single point on those of r²SCAN+rVV10. A film is a bulk cell, strained from its own composition's stress-free wurtzite phase. A barrier is its top over the starting state, so it leaves out the larger climb from any lower structure on the way. On a free path the rows of atoms needn't reverse in step, so its barrier depends on the cell's size. The main method is r²SCAN+rVV10. The other methods have only the saddle that is highest in the main one. Barriers have no measured values. The nearest checks against measurements follow, for r²SCAN+rVV10. The steepest slope of a uniform reversal's energy against its polarisation, in stress-free cells, against alloy films' coercive fields: 4.0 times as large on 9 values (mark 50%). This missed our marks. In clamped AlScN it's 6 times. Films switch by nuclei and moving walls. That slope's relative changes, against those of coercive fields: the changes are 39% off; 12 of 14 go the right way. This met our marks."], "members": [{"member": "Mg", "r²SCAN+rVV10": 74.2, "r²SCAN": 71.8, "PBEsol": 70.2, "LDA": 72.9, "HSE06": 70.8}, {"member": "Ca", "r²SCAN+rVV10": 58.3, "r²SCAN": 54.4, "PBEsol": 58.3, "LDA": 60.9, "HSE06": 53.4}, {"member": "Zn", "r²SCAN+rVV10": 89.1, "r²SCAN": 85.6, "PBEsol": 83.2, "LDA": 86.7, "HSE06": 84.9}], "agreement": {"margin": 2.0, "all methods": {"on_each_member's_sign": {"agree": 3, "disagree": 0}, "on_each_pair's_order": {"agree": 3, "disagree": 0}}, "r²SCAN against r²SCAN+rVV10": {"on_each_member's_sign": {"agree": 3, "disagree": 0}, "on_each_pair's_order": {"agree": 3, "disagree": 0}, "mean_difference": -3.27, "mean_absolute_difference_as_percent_of_the_mean_size": 4.4, "mean_absolute_difference_in_changes_between_members_as_percent_of_their_mean_size": 4.9}, "PBEsol against r²SCAN+rVV10": {"on_each_member's_sign": {"agree": 3, "disagree": 0}, "on_each_pair's_order": {"agree": 3, "disagree": 0}, "mean_difference": -3.3, "mean_absolute_difference_as_percent_of_the_mean_size": 4.5, "mean_absolute_difference_in_changes_between_members_as_percent_of_their_mean_size": 19.2}, "LDA against r²SCAN+rVV10": {"on_each_member's_sign": {"agree": 3, "disagree": 0}, "on_each_pair's_order": {"agree": 3, "disagree": 0}, "mean_difference": -0.367, "mean_absolute_difference_as_percent_of_the_mean_size": 2.8, "mean_absolute_difference_in_changes_between_members_as_percent_of_their_mean_size": 16.2}, "HSE06 against r²SCAN+rVV10": {"on_each_member's_sign": {"agree": 3, "disagree": 0}, "on_each_pair's_order": {"agree": 3, "disagree": 0}, "mean_difference": -4.17, "mean_absolute_difference_as_percent_of_the_mean_size": 5.6, "mean_absolute_difference_in_changes_between_members_as_percent_of_their_mean_size": 4.9}}}, {"quantity": "the polarisation that reverses by the layered hexagonal structure, in μC/cm²", "methods_and_checks": ["DFT, from structures that the learned potential PET-MAD proposed. Each semilocal functional has its own relaxations, and any other method is a single point on those of r²SCAN+rVV10. A film is a bulk cell, strained from its own composition's stress-free wurtzite phase. The nearest checks against measurements follow, for r²SCAN+rVV10. The polarisation, against the remanent one of AlScN, AlBN, AlYN, AlGdN, GaScN and ZnMgO films: 7% off on 15 values (mark 10%); the changes are 37% off; 6 of 6 go the right way. This met our marks."], "members": [{"member": "Mg", "r²SCAN+rVV10": 129.8, "r²SCAN": 129.7, "PBEsol": 128.8, "LDA": 130.6}, {"member": "Ca", "r²SCAN+rVV10": 124.0, "r²SCAN": 123.8, "PBEsol": 123.1, "LDA": 124.7}, {"member": "Zn", "r²SCAN+rVV10": 133.8, "r²SCAN": 133.5, "PBEsol": 133.1, "LDA": 135.3}], "agreement": {"margin": 0.3, "all methods": {"on_each_member's_sign": {"agree": 3, "disagree": 0}, "on_each_pair's_order": {"agree": 3, "disagree": 0}}, "r²SCAN against r²SCAN+rVV10": {"on_each_member's_sign": {"agree": 3, "disagree": 0}, "on_each_pair's_order": {"agree": 3, "disagree": 0}, "mean_difference": -0.2, "mean_absolute_difference_as_percent_of_the_mean_size": 0.2, "mean_absolute_difference_in_changes_between_members_as_percent_of_their_mean_size": 2.0}, "PBEsol against r²SCAN+rVV10": {"on_each_member's_sign": {"agree": 3, "disagree": 0}, "on_each_pair's_order": {"agree": 3, "disagree": 0}, "mean_difference": -0.867, "mean_absolute_difference_as_percent_of_the_mean_size": 0.7, "mean_absolute_difference_in_changes_between_members_as_percent_of_their_mean_size": 3.1}, "LDA against r²SCAN+rVV10": {"on_each_member's_sign": {"agree": 3, "disagree": 0}, "on_each_pair's_order": {"agree": 3, "disagree": 0}, "mean_difference": 1.0, "mean_absolute_difference_as_percent_of_the_mean_size": 0.8, "mean_absolute_difference_in_changes_between_members_as_percent_of_their_mean_size": 8.2}}}]}